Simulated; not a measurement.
{"formula": "Sr2Pb2HoCu3O8", "space_group": "P2_1/c", "property": "magnetic ordering temperature, exchange couplings and magnons", "method": {"name": "r²SCAN linear response, with a classical Monte Carlo", "program": "Our DFT code and UppASD 6.0.2"}, "notes": ["The spins are turned slightly, with all the electrons free to relax, and the energy is mapped on E = −Σ J e·e over pairs of unit vectors, so a positive J favours parallel spins.", "The magnons are from linear spin-wave theory without anisotropy.", "The response leaves out the U with which the crystal was relaxed.", "The Curie–Weiss temperature is much rougher than an ordering temperature, and can have the wrong sign where couplings compete.", "A coupling's neighbours are the number of such pairs that an atom of its first site has, on average.", "With the same couplings, quantum spins S would have mean-field and Curie–Weiss temperatures (S + 1)/S times as large as these classical ones.", "An element's sites are numbered as they come in the structure.", "The values leave out spin–orbit coupling.", "The remaining notes are on the crystal's structure and ground state.", "Ho is calculated as trivalent, with its 4f electrons held in the core, so their moment and levels are left out. Its PAW file is pslibrary's, regenerated with an added f projector that was set by agreement with VASP.", "VASP's runs for spin–orbit coupling didn't start from the ground state's filling of the orbitals, and with a U they may have ended in others.", "In our tests on ten oxides and oxychlorides of divalent Cu, the gap in r²SCAN with a U missed measured ones by 0.4 eV on average, and was from 1.0 too narrow to 0.4 too wide.", "The ground state's values with spin–orbit coupling are our DFT code's without it, plus the changes that VASP finds in r²SCAN+U, since our DFT code can't add it with our PAW files that hold 4f electrons in the core.", "r²SCAN+U can choose the wrong magnetic order, or give one to a crystal that really has none.", "Where Cu is beyond divalent, the gap and the moments can be false: r²SCAN with a U gave both to LaCuO₃, whose films are paramagnetic metals (Wang et al., arXiv:2504.07369, 2025)."], "caution": "Some of these results are doubtful; see the notes after them.", "structure": {"cell": {"a": 15.731, "b": 5.421, "c": 5.381, "beta": 90.47}, "sites": [["Sr", "4e", 0.219, 0.0009, 0.0063], ["Pb", "4e", 0.3871, 0.0063, 0.4945], ["Ho", "2a", 0, 0, 0], ["Cu", "2b", 0.5, 0, 0], ["Cu", "4e", 0.1039, 0.5005, 0.0026], ["O", "4e", 0.0897, 0.7501, 0.2522], ["O", "4e", 0.0916, 0.25, 0.2522], ["O", "4e", 0.2498, 0.5091, 0.0065], ["O", "4e", 0.3847, 0.0708, 0.0549]], "relaxed_in": "r²SCAN+U (U = 3 eV on Cu)", "starting_structure": "a calculated one from the Open Quantum Materials Database"}, "values": {"neel_temperature_without_4f_moments_K": 243, "mean_field_temperature_without_4f_moments_K": 412, "curie_weiss_temperature_without_4f_moments_K": -339, "model_keeps_the_order": true, "magnon_bandwidth_meV": 440, "fastest_magnon_speed_km_per_s": 140, "slowest_magnon_speed_km_per_s": 3.8, "mean_spins_with_what_they_induce_μB": {"Cu2": 0.64}, "chief_couplings": [{"pair": "Cu2–Cu2", "distance_Å": 3.27, "neighbours": 1, "spins": "opposed", "J_meV": -2.8}, {"pair": "Cu2–Cu2", "distance_Å": 3.82, "neighbours": 4, "spins": "opposed", "J_meV": -20.8}, {"pair": "Cu2–Cu2", "distance_Å": 5.03, "neighbours": 4, "spins": "parallel", "J_meV": 0.6}, {"pair": "Cu2–Cu2", "distance_Å": 5.38, "neighbours": 2, "spins": "parallel", "J_meV": 5.2}, {"pair": "Cu2–Cu2", "distance_Å": 5.42, "neighbours": 2, "spins": "parallel", "J_meV": 5.4}, {"pair": "Cu2–Cu2", "distance_Å": 7.64, "neighbours": 4, "spins": "parallel", "J_meV": -4.2}, {"pair": "Cu2–Cu2", "distance_Å": 10.76, "neighbours": 2, "spins": "parallel", "J_meV": 1.4}]}, "ground_state": {"method": "r²SCAN+U", "program": "our DFT code", "energy_above_hull_meV_per_atom": 5, "magnetic_order_without_4f_moments": "antiferromagnetic"}, "notes_on_the_results": {"notes": ["In this calculation it is an insulator. The 4f spins of Ho are left out, since those electrons are held in the core. So these results are for the other spins alone. In the real crystal the 4f spins couple to those, which can change the order, its temperature and its magnons, most where the other spins' own couplings are weak.", "All of one atom's couplings add up to: Cu2 +106 meV. In such a sum each counts as positive where it favours this order. The model fades them out between 7 and 14 Å, and each sum is of the faded ones, though the chief couplings are given whole. In the model, parallel spins lie 97 meV per spin above this order, with the structure held.", "In the model this order is stable against every small turn, so no spiral, canting or other order lies lower.", "In one direction its order has next to no stiffness, since its layers or chains are hardly coupled or since couplings cancel, and a lone layer or chain of such spins never quite orders. So the Monte Carlo's figure is only an estimate: the temperature at which the order spreads across the finite sample that was simulated, or across one of its layers. Whether and where the real crystal orders would depend on its anisotropy and on quantum fluctuations, which are left out.", "The response is on a k-mesh of 60 points, with a smearing of 0.05 eV.", "On Cu, r²SCAN's magnons are probably too high, as Sr₂CuO₂Cl₂'s are by nearly half."]}, "run_times": {"this_property": ["Our DFT code, r²SCAN single point (32 atoms, 32 k-points, spin-polarised, light settings): 34 s on 16 vCPUs (AMD EPYC).", "Our DFT code, r²SCAN single point with exchange couplings (32 atoms, 60 k-points, spin-polarised): 11 min on 16 vCPUs (Intel Xeon).", "UppASD, classical Heisenberg Monte Carlo temperature scan with the model's ground state and spin waves (4 spins and 180 couplings per cell, supercells of some thousands of spins): 2.8 min on 2 vCPUs (AMD EPYC).", "Together these used 3.3 vCPU-hours."]}}